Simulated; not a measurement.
{"formula": "MoNiGe", "space_group": "Pnma", "property": "electric field gradients and quadrupole couplings", "method": {"name": "r²SCAN", "program": "our DFT code", "known_error": "In our tests on 74 crystals, 83 quadrupole couplings of various elements lay typically 10% from the measured ones, and within 25% four times in five, though small ones can be far off."}, "notes": ["The gradients are for atoms at rest. Vzz is the tensor's principal value of largest size. A coupling is the size of eQVzz/h, for the isotope's tabulated quadrupole moment Q (Stone, IAEA, INDC(NDS)-0833, 2021).", "The gradient at Ni is less sure than the known error says. In our repeats of gradients over 0.3 × 10²¹ V/m² that passed our other checks, our DFT code's and VASP's sizes differed by over a quarter at 17 of 48 sites of Ni and 12 of 44 of Ir, against 4% of all others."], "caution": "Some of these results are doubtful; see the notes after them.", "values": {"sites": {"Mo": {"Vzz_1e21_V_per_m2": 4.21, "asymmetry": 0.25, "isotope": "95Mo", "quadrupole_coupling_size_MHz": 2.24, "highest_NQR_line_MHz": 0.663}, "Ni": {"Vzz_1e21_V_per_m2": 1.27, "asymmetry": 0.66, "isotope": "61Ni", "quadrupole_coupling_size_MHz": 4.99, "highest_NQR_line_MHz": 2.67}, "Ge": {"Vzz_1e21_V_per_m2": 2.11, "asymmetry": 0.39, "Vzz_axis": "at 55° to its shortest bond (to Ni)", "isotope": "73Ge", "quadrupole_coupling_size_MHz": 10.0, "highest_NQR_line_MHz": 1.65}}}, "structure": {"cell": {"a": 6.164, "b": 3.639, "c": 7.165}, "sites": [["Mo", "4c", 0.0208, 0.25, 0.161], ["Ni", "4c", 0.1577, 0.25, 0.5675], ["Ge", "4c", 0.2849, 0.25, 0.8741]], "relaxed_in": "r²SCAN", "starting_structure": "a calculated one from the Open Quantum Materials Database"}, "ground_state": {"method": "r²SCAN", "program": "our DFT code", "energy_above_hull_meV_per_atom": 43, "magnetic_order": "none"}, "notes_on_the_results": {"notes": ["By Löwdin's projections, Ge's p orbital along the axis of Vzz holds 1.04 electrons, and the two across it 1.06 each on average. These counts move charge from anions to cations, so they compare only between sites with like neighbours, and to about 0.03 electron. In our tests an imbalance of under 0.2 electron followed the gradient poorly.", "At Mo and Ni, a coarser mesh of k-points may change the gradient by up to a quarter, or by 0.04 × 10²¹ V/m² where it is small."]}, "run_times": {"this_property": ["Our DFT code, r²SCAN single point with electric field gradients (12 atoms, 1,176 k-points): 22 s on 16 vCPUs (AMD EPYC).", "Our DFT code, r²SCAN single point with electric field gradients (12 atoms, 540 k-points): 43 s on 4 vCPUs (Intel Xeon).", "Our DFT code, r²SCAN single point (12 atoms, 540 k-points): 41 s on 4 vCPUs (AMD EPYC).", "Together these used 11 vCPU-minutes."]}}